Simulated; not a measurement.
{"formula": "RuSb2", "space_group": "Pnnm", "property": "relaxed structure and ground state", "method": {"name": "PBE0", "program": "dft", "in_general": "The crystal is relaxed with density functional theory in a plane-wave PAW code, using PBE0, a hybrid functional with a quarter of exact exchange, with spin. DFT starts from a learned potential's guess (PET-MAD or PET-OMat) where that lies near the starting structure, and from the starting structure too where the guess goes far. A few collinear magnetic orders are tried wherever a moment survives, and the relaxation keeps the starting symmetry unless such an order lowers it. All this is at 0 K, for perfectly ordered crystals, without zero-point energy, spin–orbit coupling, a Hubbard U or long-range dispersion forces. Here r²SCAN relaxes each crystal first and searches its magnetic orders. PBE0 then relaxes it again on a coarser k-mesh, and its energy is corrected to the usual mesh by the change that r²SCAN shows between the two. In HSE06, where we tested it, that leaves an error of about 2 meV per atom in an insulator, and up to 20 in a metal. Where both functionals give a crystal no moments and a gap of over 0.15 eV, and r²SCAN shows that the coarser mesh displaces its structure, that is corrected in the same way."}, "structure": {"cell": {"a": 5.94, "b": 6.677, "c": 3.178}, "sites": [["Ru", "2a", 0, 0, 0], ["Sb", "4g", 0.1818, 0.3589, 0]], "relaxed_in": "PBE0", "starting_structure": "a measured one from the Crystallography Open Database", "before_relaxation": {"space_group": "Pnnm", "cell": {"a": 5.951, "b": 6.674, "c": 3.179}, "sites": [["Ru", "2a", 0, 0, 0], ["Sb", "4g", 0.1812, 0.359, 0]]}}, "values": {"volume_Å3_per_atom": 21.0, "density_g_per_cm3": 9.08, "formation_energy_eV_per_atom": -0.473, "band_gap_eV": 1.12, "least_direct_gap_eV": 1.56, "magnetic_order": "none"}, "measured": ["Measured at an unlisted temperature: a = 5.951 Å, b = 6.674 Å and c = 3.179 Å (Acta Chemica Scandinavica A 31, 253, 1977; COD 9009915). The relaxed volume is 0.2% smaller. In the measured cell, the relaxed fractional coordinates put every atom within 0.01 Å of its measured place."], "notes_on_the_results": {"notes": ["Relaxed RuSb₂: space group Pnnm, 6 atoms in the primitive cell, 21.00 Å³ per atom, 9.08 g/cm³", "Neighbours: Ru has 6 Sb (2 at 2.63 and 4 at 2.64 Å) and 2 Ru at 3.18 Å. Sb has 3 Ru (1 at 2.63 and 2 at 2.64 Å) and 3 Sb (1 at 2.87 and 2 at 3.18 Å).", "Formation energy: −0.473 eV per atom, from hcp Ru (space group P6_3/mmc) and rhombohedral Sb (space group R-3m).", "Magnetism: no moments. No lower state with moments came from a search in r²SCAN, or from a start with high spins in PBE0.", "r²SCAN had relaxed the crystal to 21.50 Å³ per atom.", "Band gap (PBE0): 1.12 eV, indirect, from the zone-boundary point k = (0.5, 0.5, 0.5) to a point near k = (0, 0, 0.28). The least direct gap is 1.56 eV, at a point near k = (0, 0.3, 0.27). On this structure r²SCAN's gap is 0.15 eV, and its least direct gap is 0.62 eV. Here k is in the reciprocal axes of the conventional cell."]}, "run_times": {"this_calculation": ["r²SCAN single point, 5 runs (6 atoms): from 6 s (72 k-points) to 12 s (384 k-points) on 4 vCPUs, summing to 44 s.", "r²SCAN relaxation (6 atoms, 160 k-points, 6 steps): 28 s on 4 vCPUs (AMD EPYC).", "PBE0 single point, 4 runs (6 atoms): from 16 s (108 k-points) to 73 s (72 k-points) on 16 vCPUs (AMD EPYC), summing to 3.1 min.", "PBE0 relaxation (6 atoms, 72 k-points, 6 steps): 92 s on 16 vCPUs (AMD EPYC).", "r²SCAN single point with band energies, 2 runs (6 atoms, 200 k-points): 6 s (bands at 25 k-points) and 12 s (bands at 166 k-points) on 4 vCPUs (AMD EPYC).", "PBE0 single point with band energies (6 atoms, 108 k-points, bands at 7 k-points): 41 s on 16 vCPUs (AMD EPYC).", "Together these used 91 vCPU-minutes."]}}